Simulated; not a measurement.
{"material": "amorphous Al₂SiO₅", "defect": "interstitial K", "method": "These results are calculated by density functional theory, in the hybrid HSE06 unless a key names another functional. The film is modelled by 6 periodic cells, with no surface, which were chosen from 8 for a low energy, a wide gap and few dangling bonds. First the learned potential PET-MAD-S 1.6 quenched them from the melt at about 70 K/ps, with springs to keep hot anions from pairing. r²SCAN then aged each by keeping whichever of over 100 local disturbances lowered it, and r²SCAN+rVV10 relaxed it to zero stress. Plain r²SCAN then relaxed its atoms once more. Each site is a random hollow of a cell. The film only relaxes about the defect, and isn't melted or annealed with it, so an impurity that was there during growth may be bonded otherwise. The search can move the defect by a bond or more, and to another place at each charge. Our plane-wave PAW DFT code relaxed each charge at fixed volume and spin, first in r²SCAN (500 eV) from distorted starts and from the neighbouring charges' structures, and then in HSE06 (450 eV) from the best of those, at the k-point (¼, ¼, ¼), with Γ too for the band edges. Spin–orbit coupling and zero-point motion are left out. Charged cells have Kumagai and Oba's correction, and vertical levels that of Gake et al., both in our own code, with the film's dielectric constants from perturbation theory in r²SCAN, at Γ in one to three of its cells.", "known_error": "In our tests, mostly on vacancies, H and main-group guests in oxides and nitrides, a site's thermodynamic level in HSE06 moved by 0.05 eV in VASP at the same structures (root mean square), by 0.2 in a cell four times as large, and by 0.2 with 60% more starts, which moved a mean of six sites by 0.1. Most hardly moved, and a few by 1 eV or more. Those starts moved HSE06's vertical levels by 0.4 eV, and formation energies in both HSE06 and r²SCAN by 0.2, apart from two sites in Si₃N₄. Where we compared them, HSE06's gaps of such cells lay from about 1.5 eV under measured ones (SiO₂ and AlN) to about 1 over (Nb₂O₅), so whether a level near an edge is in a real film's gap isn't settled.", "check_against_measurements": "In HSE06, eleven vertical levels in amorphous oxides were 0.9 eV from measured absorption, photoemission and detrapping energies (root mean square), which misses our bar of 0.6, though an absorption also has the attraction that these leave out. The error in a change was 1.2 eV, against 2.1 for predicting none. HSE06's thermodynamic levels in two silicate glasses failed against redox potentials in melts: under 80% of pairs were in order, and changes were worse than predicting none. A melt compensates each charge and these cells don't, and the errors follow the defect's charge, by about 1 eV for each unit.", "warnings": ["Some of these results are doubtful; see the notes after them."], "definitions": "A level is the Fermi level at which two relaxed charges are equal in energy, whatever barrier lies between them. A vertical level keeps the atoms of its first charge, and has no attraction between electron and hole. Each method's edges are its own highest filled and lowest empty levels of the same cell with nothing added. They can be tail states, and they and the film's own traps can lie on the miscoordinated atoms that a fast quench leaves. U is the level at which a charge gains an electron less that at which it loses one. It is given only at sites where every carrier is on or beside the defect, and the spin on the K changes in both steps with no bond between anions made or broken, so its mean needn't be the difference of the mean levels. A carrier counts as spread if under about half of it lies in a sphere of 15 atoms' volume. So small a cell can't hold a shallow, hydrogen-like state. A state with no unpaired electron is spin-restricted. Each method has its own state of each charge, which is the lowest that it found, except that one with a spread carrier has to be 0.7 eV lower to count, and one with a carrier trapped elsewhere 0.5 eV. Charges that weren't tried can be lower, as the film itself can trap further carriers. A bond is any contact within 0.45 Å of the covalent radii's sum that no third atom bridges at over 80°. Formation energies have the Fermi level at the method's own valence edge, and exchange atoms with bcc K. They leave out what the glass itself gained, where undoing the defect shows a gain. If the K held all the change, its formal valence would be the charge.", "charges_tried": ["+1", "0"], "sites": 6, "levels": [{"charges": "+1/0", "above_valence_edge_in_hse06_ev": {"mean": 5.31, "standard_deviation": 0.07, "sites": 6}, "below_conduction_edge_in_hse06_ev": {"mean": 0.43, "standard_deviation": 0.12, "sites": 6}, "above_valence_edge_by_site_in_hse06_ev": [5.28, 5.43, 5.32, 5.22, 5.32, 5.26], "above_valence_edge_in_r2scan_ev": {"mean": 4.37, "standard_deviation": 0.08, "sites": 6}, "notes_on_hse06": ["At all 6 sites a carrier lies mainly on the film's atoms beyond the defect's first neighbours at charge 0, in a trap that the film has anyway or that the defect made."]}], "states_in_hse06": [{"charge": "+1", "sites_where_it_is_the_lowest_of_the_charges_tried_somewhere_in_the_gap": 6, "sites_by_unpaired_electrons": {"0": 6}, "bonds_of_the_added_K": {"O": {"mean_number": 7.0, "mean_length_angstrom": 2.77}}, "formation_energy_in_r2scan_ev": {"mean": -4.39, "standard_deviation": 0.27, "sites": 6}}, {"charge": "0", "sites_by_where_its_carriers_lie": {"some trapped elsewhere in the film": 6}, "sites_where_it_is_the_lowest_of_the_charges_tried_somewhere_in_the_gap": 6, "sites_by_unpaired_electrons": {"1": 6}, "sites_by_element_with_most_spin": {"Al": 5, "Si": 1}, "spin_on_the_added_K_where_the_state_has_unpaired_electrons": {"mean": 0.03, "standard_deviation": 0.04, "sites": 6}, "bonds_of_the_added_K": {"O": {"mean_number": 7.0, "mean_length_angstrom": 2.78}}, "formation_energy_in_r2scan_ev": {"mean": -0.02, "standard_deviation": 0.3, "sites": 6}}], "film": {"cells": 6, "atoms_in_a_cell": {"Al": 28, "O": 70, "Si": 14}, "atoms_of_all_its_cells_by_number_of_bonds_in_r2scan": {"Al": {"4": 94, "5": 68, "6": 6}, "O": {"2": 172, "3": 244, "4": 4}, "Si": {"4": 80, "5": 4}}, "density_in_r2scan_rvv10_g_per_cm3": 2.79, "static_dielectric_constant_in_r2scan": 6.5, "electronic_dielectric_constant_in_r2scan": 2.54, "gap_in_hse06_ev": 5.74, "gap_in_r2scan_ev": 4.6, "cells_found_to_trap_one_hole_stably_with_nothing_added_in_hse06": "6 of 6", "level_of_that_hole_above_valence_edge_in_hse06_ev": {"mean": 0.53, "standard_deviation": 0.25, "sites": 6}, "cells_found_to_trap_one_electron_stably_with_nothing_added_in_hse06": "3 of 6"}, "notes_on_the_results": {"warnings": ["HSE06 often shares a hole between two O in silica, as at five of our six sites of Al there, where spin resonance finds it on one."]}, "run_times": ["a batch of r²SCAN relaxations in our DFT code, 49 runs (112 to 113 atoms): 14 to 693 s each on 16 vCPUs (AMD EPYC).", "a batch of r²SCAN single points in our DFT code, 6 runs (112 atoms): 9 to 12 s each on 16 vCPUs (AMD EPYC).", "a batch of HSE06 relaxations in our DFT code, 25 runs (112 to 113 atoms): 54 to 654 s each on 16 vCPUs (AMD EPYC).", "a batch of HSE06 single points in our DFT code, 6 runs (112 atoms): 20 to 32 s each on 16 vCPUs (AMD EPYC)."]}